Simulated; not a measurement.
{"formula": "NbSb2", "space_group": "C2/m", "property": "Seebeck coefficient against doping and temperature", "of": {"carriers": "electrons"}, "method": {"name": "Boltzmann equation at a constant relaxation time, on HSE06's bands with spin–orbit coupling, as our own script fitted them to its levels and r²SCAN's", "program": "The DFT code and BoltzTraP2 26.3.1", "known_error": "In our tests on five undoped semimetals at 300 K, it had the wrong sign in two, and missed the measured coefficients by 8 to 79 μV/K, while it gave another, Fe₂VAl, a false gap of about 1 eV. In later tests with the DFT code on ScAs and WSi₂, whose bands overlap by over 1 eV, it had the right signs, and missed their small coefficients by up to 7 μV/K. Our only test on a doped crystal whose bands overlap by over 0.1 eV in r²SCAN was Cu₃SbSe₄, which is really a semiconductor, and there it missed measured coefficients by up to 370 μV/K."}, "notes": ["BoltzTraP2 interpolated the bands from 526 k-points that symmetry leaves distinct, and misses further points near the edges by about 3 meV.", "Each mass is that of one parabolic band with as many electrons and the same conductivity or Seebeck coefficient. Those are of the electrons alone, and count the undoped crystal's own among them.", "The values without an axis are for grains of all orientations side by side. In so low a symmetry the axes are the conductivity's principal ones, which are found anew at each doping and temperature.", "While one sign of carrier conducts, the coefficient depends on how the relaxation time changes with energy, and not on its length. The second set of values has scattering in proportion to the density of states, which in doped crystals missed measurements by more, nearly always falling short, and sometimes had the wrong sign. Among undoped semimetals it had the measured sign in CoSi, NbP, NbAs, TaAs and ScAs, but on r²SCAN's bands not in Fe₂VAl.", "Doping only moves the Fermi level in the static crystal's bands, which is crude at 10²¹ per cm³. Phonon drag and polarons are left out, and whether the crystal can be so doped or so heated isn't calculated."], "caution": "Some of these results are doubtful; see the notes after them.", "structure": {"cell": {"a": 10.283, "b": 3.677, "c": 8.401, "beta": 120.07}, "sites": [["Nb", "4i", 0.1519, 0, 0.1907], ["Sb", "4i", 0.1489, 0, 0.5355], ["Sb", "4i", 0.4047, 0, 0.1093]], "relaxed_in": "r²SCAN", "starting_structure": "a measured one from the Crystallography Open Database"}, "values": {"net_doping_per_cm3": [1e+18, 1e+19, 1e+20, 1e+21], "seebeck_coefficient_microvolt_per_K": {"300 K": [-13, -16, -44, -25], "600 K": [-33, -35, -57, -48], "900 K": [-35, -37, -53, -63]}, "seebeck_coefficient_with_scattering_by_density_of_states_microvolt_per_K": {"300 K": [-42, -44, -56, -1], "600 K": [-48, -49, -54, -6], "900 K": [-41, -41, -45, -14]}, "seebeck_coefficient_by_axis_microvolt_per_K": {"best conducting": {"300 K": [-23, -26, -56, -27], "600 K": [-66, -68, -86, -48], "900 K": [-75, -76, -87, -64]}, "second": {"300 K": [-5, -7, -30, -21], "600 K": [-17, -19, -38, -42], "900 K": [-17, -19, -33, -56]}, "third": {"300 K": [-6, -10, -42, -27], "600 K": [2, -1, -28, -55], "900 K": [9, 7, -13, -72]}}, "conductivity_over_relaxation_time_1e18_per_ohm_m_s": {"300 K": [16, 16, 18, 77], "600 K": [23, 23, 25, 72], "900 K": [30, 31, 32, 67]}, "conductivity_over_relaxation_time_by_axis_1e18_per_ohm_m_s": {"best conducting": {"300 K": [20, 20, 23, 130], "600 K": [29, 29, 33, 120], "900 K": [39, 40, 43, 100]}, "second": {"300 K": [17, 17, 19, 61], "600 K": [23, 23, 24, 57], "900 K": [29, 29, 30, 54]}, "third": {"300 K": [10, 10, 12, 44], "600 K": [17, 17, 17, 43], "900 K": [23, 23, 23, 42]}}, "undoped_seebeck_coefficient_microvolt_per_K": {"300 K": -12, "600 K": -33, "900 K": -35}, "undoped_seebeck_coefficient_with_scattering_by_density_of_states_microvolt_per_K": {"300 K": -42, "600 K": -48, "900 K": -41}, "undoped_seebeck_coefficient_by_axis_microvolt_per_K": {"best conducting": {"300 K": -23, "600 K": -65, "900 K": -74}, "second": {"300 K": -4, "600 K": -17, "900 K": -17}, "third": {"300 K": -5, "600 K": 2, "900 K": 9}}, "undoped_conductivity_over_relaxation_time_1e18_per_ohm_m_s": {"300 K": 16, "600 K": 23, "900 K": 30}, "undoped_conductivity_over_relaxation_time_by_axis_1e18_per_ohm_m_s": {"best conducting": {"300 K": 20, "600 K": 28, "900 K": 39}, "second": {"300 K": 17, "600 K": 23, "900 K": 29}, "third": {"300 K": 10, "600 K": 17, "900 K": 23}}, "undoped_carriers_of_each_sign_per_cm3": {"300 K": 9.8e+19, "600 K": 1.5e+20, "900 K": 2.2e+20}, "fermi_level_above_the_conduction_band_bottom_eV": {"300 K": [0.14, 0.14, 0.17, 0.4], "600 K": [0.15, 0.15, 0.17, 0.39], "900 K": [0.15, 0.15, 0.17, 0.37]}, "conductivity_mass_in_electron_masses": {"300 K": [0.27, 0.27, 0.27, 0.37], "600 K": [0.28, 0.28, 0.29, 0.39], "900 K": [0.32, 0.32, 0.33, 0.44]}, "seebeck_mass_in_electron_masses": {"300 K": [0.74, 0.75, 0.84, 0.84], "600 K": [0.84, 0.84, 0.87, 0.82], "900 K": [0.86, 0.86, 0.87, 0.81]}, "highest_power_factor_over_relaxation_time_1e10_W_per_m_K2_s": {"300 K": 10, "600 K": 24, "900 K": 30}, "doping_at_that_power_factor_per_cm3": {"300 K": 3e+20, "600 K": 5e+20, "900 K": 7e+20}, "seebeck_coefficient_at_that_power_factor_microvolt_per_K": {"300 K": -54, "600 K": -73, "900 K": -75}, "overlap_of_these_bands_eV": 0.2}, "ground_state": {"method": "r²SCAN", "program": "dft", "energy_above_hull_meV_per_atom": 0, "magnetic_order": "none"}, "notes_on_the_results": {"notes": ["The bands are r²SCAN's, corrected by a fit to HSE06's own levels at 97 k-points. Near the edges the fit misses a point that is left out of it by about 18 meV, on average.", "The bands have an overlap of 0.20 eV, against an overlap of 0.24 eV in r²SCAN with spin–orbit coupling. A narrow gap or an overlap can change much with the method, and these results with it. HSE06 was made self-consistent on a thin k-mesh, which can widen a narrow gap by about 0.05 eV.", "Within 0.3 eV of their bottom, the conduction bands have minima at a point near k = (1, 0.13, −0.5) (2 valleys), at a point near k = (0, 0.06, 0.5) (2 valleys, 0.12 eV higher) and at a point near k = (0.99, 0.12, 0.01) (2 valleys, 0.14 eV higher). Here k is in the reciprocal axes of the conventional cell. Near the valence band's top the fit misses one of HSE06's own levels by 59 meV. Valleys with a barrier of under 15 meV between them count as one.", "If the real crystal has a gap, even HSE06 may leave it too narrow or closed, since the structure was relaxed without one, which can move the bonds that set it.", "The undoped crystal's own electrons and holes change the coefficient by 10 μV/K or more up to 10²⁰ per cm³ at 300 K, up to 10²⁰ at 600 K and up to 10²⁰ at 900 K, and the second set's often at heavier doping and lower temperature too. Those values hang on the overlap, and on giving electrons and holes the same relaxation time.", "The undoped values hang on the overlap, and the coefficient above all on the assumption that electrons and holes have the same relaxation time.", "The highest power factor is sought among the dopings of 10¹⁷ to 10²¹ per cm³ that give the coefficient the carriers' own sign, and leave the Fermi level within 0.5 eV of the overlap. At 300, 600 and 900 K its coefficient is under 100 μV/K in size, so the carriers' own conduction of heat would leave a poor thermoelectric.", "The remaining notes are on the crystal's structure and ground state.", "Learned potentials relaxed some other structures of this formula and put them higher, and DFT didn't calculate them, so one may still be lower."]}, "run_times": {"this_property": ["r²SCAN+SOC single point with band energies, 8 runs (6 atoms, 400 k-points): from 15 s (bands at 12 k-points) to 29 s (bands at 130 k-points) on 16 vCPUs (AMD EPYC), summing to 2.9 min.", "Gaussian-process model of a hybrid's correction to the bands, 5 runs: 2 to 3 s each on 4 vCPUs (AMD EPYC), summing to 11 s.", "HSE06+SOC single point with band energies, 4 runs (6 atoms, 30 k-points, light settings): from 62 s to 85 s (both of those: bands at 20 k-points) on 16 vCPUs (AMD EPYC), summing to 5.0 min.", "BoltzTraP2, band interpolation and Boltzmann transport (6 atoms, 6 bands, 526 irreducible k-points): 8 s on 4 vCPUs (AMD EPYC).", "BoltzTraP2, band interpolation and search for valleys (6 atoms, 6 bands, 526 irreducible k-points): 6 s on 4 vCPUs (AMD EPYC).", "Together these used 2.1 vCPU-hours."]}}